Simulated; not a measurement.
{"fragment": "Ir(MeCp)(cod)", "formula": "IrC14H19", "covered_by": "(MeCp)*, 2 in the cell, or 1.2 a nm²", "abbreviations": {"MeCp": "methylcyclopentadienyl, C6H7", "cod": "1,5-cyclooctadiene, C8H12"}, "face": "Ir(111)", "about": "Part of a network of reactions for the thermal atomic layer deposition of Ir on itself. The slab was cut from the crystal at rev-vdW-DF2's lattice (a = 3.859 Å), and is 11.1 Å thick, with its lowest 67% of atoms held. In rev-vdW-DF2's tests of this slab with Cl, CO and an adatom, a finer k-mesh than the energies' moved an energy of adsorption by up to 0.02 eV (1.0%), a wider cell (where the site was the same) by 0.05 eV (2.3%), and more held layers by 0.06 eV (2.9%), where the percentages are of those energies' mean size.", "method": "Plane-wave PAW DFT in our DFT code. rev-vdW-DF2 made the structures and vibrations, from starts that learned potentials proposed, and r²SCAN+rVV10, optB88-vdW and RPBE are single points on those structures. optB88-vdW is close kin to rev-vdW-DF2, so their agreement shows little. RPBE has no dispersion, so it binds large fragments too weakly, to the slab and to each other. A star marks what is adsorbed. Energies are electronic, with no zero-point energy unless they say so. PET-MAD ran with D3 dispersion. The slab is Ir150, with its lowest 100 atoms held, in a cell of 1.61 nm² by 32.5 Å, with a dipole correction. Its k-mesh is 2×2 shifted for structures and 3×3 shifted for energies, which are extrapolated from a Gaussian smearing of 0.2 eV. Each energy had a search for lower electronic states. rev-vdW-DF2's also tested for a magnet, and the other methods have spin only where it found one. In a bond or a structure the slab's atoms are marked (s) and the layer's (l), and z is from the slab's highest atom under the layer alone. Atoms count as bonded within 1.22 times the sum of their covalent radii plus 0.1 Å, and hollows of different stacking aren't told apart. Wavenumbers are with the slab held still, so by the reduced mass the stretch of a bond to one of its atoms is too low, by up to about half where that atom is much the lighter. The layer is held still too, so the stretch of a heavy atom's bond to one of its light atoms can be several times too low. The layer's copies are spectators, and whatever the equation names is added to them. Every structure has that same count, which stay whole on the slab but are arranged anew, and its energy is taken against the layer alone, as its own search arranged it, which needn't be the lowest way. What is added can squeeze the spectators into the rest of a small cell, which can cost more than on a wide face at this coverage. Only a metal atom that is added, bare or in a complex, may bond to spectators, and not if one of its ligands is their like. Any other bond to one counts as another species, and so as another step. Whether such a layer would form, or last at a process's temperature, isn't tested here.", "the_layer_alone_in_rev-vdW-DF2": {"copies_by_their_bonds": {"C to 1 Ir (×5)": 2}}, "known_errors": ["Against 9 binding energies of H, O and small molecules on Ru, Rh and Ir, derived from measurements, the mean absolute error was 0.33 eV (29% of the mean size) in rev-vdW-DF2, 0.49 (43%) in r²SCAN+rVV10, 0.33 (29%) in optB88-vdW and 0.29 (25%) in RPBE. In rev-vdW-DF2, all of them were too strong. RPBE's error is mostly that of NH₃ and two alkanes, which it binds too weakly or not at all. In rev-vdW-DF2, 7 differences between them of over 0.2 eV (0.61 on average) were 25% off, and 100% had the right sign. So rev-vdW-DF2 missed our pass mark (0.2 eV and 25%, with differences under 50% off and 85% right in sign). Trends between faces are barely tested. No measured case had a halogen, a precursor or a large ligand, or was on Mo or a compound.", "In all 26 whole reactions that were checked against tabulated enthalpies (of metal halides, carbonyls and RuO₄), all four methods put the way from the gaseous precursor to the film too far uphill, by a mean 1.6 to 1.9 eV a molecule (47% to 57% of the mean size). Their spread doesn't show this error, and how it's shared among the steps is unknown.", "That check is of clean faces. Among spectators only two values were checked, water's binding among O on Ru and CO's barrier to burning among O on Rh (with 0.44 of a layer, against the measured 0.5), and the mean absolute error was 0.18 eV (20% of the mean size) in rev-vdW-DF2, 0.33 (37%) in r²SCAN+rVV10, 0.18 (21%) in optB88-vdW and 0.27 (30%) in RPBE. These are too few for a pass.", "A lower arrangement may exist. A fragment that is no step's reactant has seldom had such a start.", "Of 161 random states and tops on covered faces, a search twice as long from another seed found one lower by over 0.1 eV for 29 (18%), by 1.12 eV at most, and only a higher one for 25. It found one for 1 of the 2 that had none.", "In 14 random cases with no spin in the narrower cells, VASP's r²SCAN+rVV10 gave the saddles' heights over their two ends within 0.008 eV of this program's on average (1.0% of their mean size), and 0.04 eV at worst."], "search": "The learned potential PET-MAD relaxed 56 starts, and then 32 changes to the lowest. The starts brought the free molecule down onto the layer or into a hole in it, or took its poses from the clean face, so a lower form may lie behind a barrier. Another learned potential relaxed the lowest again. DFT relaxed 5 of the proposed structures.", "reaction": "Ir(MeCp)(cod)(g) → Ir(MeCp)(cod)*", "its_energy_eV": {"covered": {"rev-vdW-DF2": -1.14, "r²SCAN+rVV10": -1.42, "optB88-vdW": -1.4, "RPBE": 0.57, "range": "1.99 eV, 176% of their mean size (0.28 eV without RPBE)", "signs": "differ, but only by RPBE's"}, "clean": {"rev-vdW-DF2": -1.29, "r²SCAN+rVV10": -1.65, "optB88-vdW": -1.37, "RPBE": 0.44}}, "rise_from_the_clean_face_eV": {"rev-vdW-DF2": 0.15, "r²SCAN+rVV10": 0.22, "optB88-vdW": -0.03, "RPBE": 0.13, "range": "0.25 eV, 189% of their mean size (0.25 eV without RPBE)", "signs": "too near zero to tell"}, "in_rev-vdW-DF2": {"bonded": "no bond to the slab", "bonded_on_the_clean_face": "C to 1 Ir", "bonds_to_the_slab_Å": "none, and the nearest contact is 2.30 Å", "own_bonds_Å": {"Ir1–C6": 2.31, "C2–C6": 1.49, "Ir1–C7": 2.22, "C6–C7": 1.44, "Ir1–C9": 2.24, "C7–C9": 1.44, "Ir1–C11": 2.24, "C9–C11": 1.43, "Ir1–C13": 2.3, "C6–C13": 1.42, "C11–C13": 1.44, "Ir1–C15": 2.12, "Ir1–C17": 2.13, "C15–C17": 1.44, "C17–C19": 1.53, "C19–C22": 1.54, "Ir1–C25": 2.11, "C22–C25": 1.51, "Ir1–C27": 2.12, "C25–C27": 1.44, "C27–C29": 1.53, "C15–C32": 1.52, "C29–C32": 1.54}, "bader_charge_e": 0.04, "bader_charges_e": {"Ir1": 0.55, "C2": 0.04, "C6": -0.06, "C7": -0.13, "C9": -0.1, "C11": -0.11, "C13": -0.1, "C15": -0.09, "C17": -0.09, "C19": 0.05, "C22": 0.05, "C25": -0.11, "C27": -0.11, "C29": 0.04, "C32": 0.06}, "work_function_eV": {"the_layer_alone": 4.43, "with_it": 4.13}, "wavenumbers_cm-1": "19 26 31 38 57 62 81 86 124 153 168 176 184 248 271 296 305 323 344 352 393 417 491 510 532 570 585 610 616 685 691 763 766 793 805 813 822 829 851 862 870 881 887 912 921 955 958 974 985 990 1003 1011 1025 1040 1053 1068 1122 1137 1157 1177 1203 1208 1214 1215 1266 1273 1286 1299 1310 1321 1336 1348 1357 1366 1379 1403 1408 1413 1424 1425 1432 1455 1467 2697 2764 2813 2881 2900 2913 2928 2933 2943 2948 2955 2971 2992 3000 3014 3059 3124 3134 3145", "to_the_nearest_spectators_Å": ["H10–H(l) 2.47", "H23–H(l) 2.63"], "structure_Å": "Ir1 0.00 0.00 4.51; C2 2.56 -2.06 3.54; H3 2.81 -3.12 3.37; H4 2.53 -1.58 2.54; H5 3.37 -1.60 4.12; C6 1.24 -1.93 4.24; C7 -0.07 -2.04 3.64; H8 -0.25 -2.23 2.58; C9 -1.07 -1.96 4.67; H10 -2.14 -2.07 4.55; C11 -0.38 -1.71 5.90; H12 -0.83 -1.59 6.88; C13 1.04 -1.71 5.63; H14 1.83 -1.55 6.36; C15 0.62 1.65 5.69; H16 1.01 1.32 6.65; C17 -0.82 1.66 5.56; H18 -1.38 1.33 6.43; C19 -1.55 2.69 4.69; H20 -0.96 3.62 4.63; H21 -2.50 2.96 5.17; C22 -1.82 2.13 3.28; H23 -2.80 1.61 3.27; H24 -1.89 2.94 2.52; C25 -0.77 1.11 2.89; H26 -1.12 0.41 2.09; C27 0.65 1.32 2.98; H28 1.26 0.76 2.24; C29 1.26 2.64 3.44; H30 2.20 2.81 2.87; H31 0.60 3.47 3.17; C32 1.55 2.60 4.95; H33 2.58 2.25 5.11; H34 1.50 3.62 5.39; H(l) -3.13 -2.78 2.40; H(l) -5.30 1.85 2.49"}, "notes": ["Ir(MeCp)(cod)* is bound differently on the clean face (C to 1 Ir), so the two faces' values are of unlike states."], "run_times": ["a search for a fragment's layers with the learned potential PET-MAD (241 atoms): 2,875 s on 16 vCPUs (AMD EPYC).", "anneals by molecular dynamics, and relaxations with a learned potential, and not DFT (176 atoms): 143 s on one shared H100.", "relaxations with a learned potential, and not DFT, 2 runs (176 to 210 atoms): 1 to 3 s each on one shared H100.", "rev-vdW-DF2 relaxation of a slab in our DFT code, 9 runs (176 to 210 atoms): 231 to 3,697 s each on 16 vCPUs (AMD EPYC, Intel Xeon).", "a run of our DFT code that needed more memory, 2 runs (176 atoms): 239 to 339 s each on 16 vCPUs (AMD EPYC).", "rev-vdW-DF2 single point on a slab in our DFT code, with a search for lower electronic states, 3 runs (176 to 210 atoms): 678 to 1,636 s each on 32 vCPUs (AMD EPYC, Intel Xeon).", "a search for a fragment's poses with the learned potential PET-MAD (184 atoms): 1,918 s on 16 vCPUs (AMD EPYC).", "a search for a fragment's poses among spectators with the learned potential PET-MAD (210 atoms): 1,465 s on 16 vCPUs (Intel Xeon).", "r²SCAN+rVV10 single point on a slab in our DFT code, with a search for lower electronic states (176 atoms): 937 s on 16 vCPUs (AMD EPYC).", "optB88-vdW single point on a slab in our DFT code, with a search for lower electronic states (176 atoms): 456 s on 16 vCPUs (AMD EPYC).", "RPBE single point on a slab in our DFT code, with a search for lower electronic states (176 atoms): 268 s on 16 vCPUs (AMD EPYC).", "rev-vdW-DF2 single point on a slab in our DFT code, with a search for lower electronic states (176 atoms): 311 s on 16 vCPUs (Intel Xeon).", "rev-vdW-DF2 force constants of an adsorbate by finite differences in our DFT code, 6 runs (210 atoms): 2,174 to 6,232 s each on 16 vCPUs (AMD EPYC, Intel Xeon).", "r²SCAN+rVV10 single point on a slab in our DFT code, with a search for lower electronic states (210 atoms): 778 s on 32 vCPUs (Intel Xeon).", "optB88-vdW single point on a slab in our DFT code, with a search for lower electronic states (210 atoms): 449 s on 32 vCPUs (Intel Xeon).", "RPBE single point on a slab in our DFT code, with a search for lower electronic states (210 atoms): 144 s on 32 vCPUs (Intel Xeon)."]}